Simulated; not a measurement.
{"material": "amorphous Si₆₀Al₂₉Zn₁₁ oxide", "family": "silicate glasses and oxynitrides", "design": {"base": "Si", "second": "Al", "second_percent": 29, "third": "Zn", "third_percent": 11, "fourth": null, "fourth_percent": 0, "nitrogen": 0}, "nominal_atomic_percent": {"Al": 10.56, "O": 63.57, "Si": 21.86, "Zn": 4.01}, "method": "One cell of this glass, which learned potentials quenched from the melt and DFT then relaxed. One cell's values scatter about the glass's. Springs kept the hot anions from pairing. So fast a quench leaves more disorder than a real glass has, and the composition may really crystallise or unmix. VASP then calculated the cells in r²SCAN+rVV10 at one k-point, without spin. A cell counts as relaxed if no force is over 0.15 eV/Å. A learned potential proposes how the ions follow a strain or a field, and directions in which it slides are pinned. That can leave one cell's modulus a fifth too high. The moduli are Voigt's averages, an upper bound. Neighbours are counted within 1.32 times the cation's usual distance to its three nearest anions, and their means are over the cations. The mean bond length averages each kind of bond's median. The formation energy is from the elements' crystals and molecules, whose runs had their own cutoff and k-meshes, with no correction. The electrons' responses are plain r²SCAN's. The spectrum is of independent electrons on a finer mesh, with the empty bands raised by HSE06's shift. Tauc's line is fitted where α is 30,000 to 200,000 per cm, and no gap is given where it ends well below the cells' lowest transitions. The index is at 633 nm, from ε∞ in a finite field, with that spectrum's dispersion.", "check_against_measurements": {"summary": "Against measurements on dense films and bulk glasses of oxides and oxynitrides, this method's mean error, and its root-mean-square error in a change, were: density 1% low and 5% (45 cases); Young's modulus 18% low and 21% (29 cases); index 1% high and 3% (34 cases); dielectric constant κ 3% low and 37% (76 cases); Tauc gap 13% low and 23% (31 cases, and 1 with no value). Over amorphous materials of all sorts, they were 1% high and 2% for 50 bond lengths, and 1% high and 13% for 53 coordination numbers. No formation energy or thermal conductivity was compared.", "properties": {"density": {"bar": "met", "least_change_taken_as_resolved": "12%"}, "Young's modulus": {"bar": "missed, with an error in a change of 21% (23% among films), against a bar of 11% and 64% for predicting no change", "least_change_taken_as_resolved": "26%"}, "refractive index": {"bar": "missed, with an error in a change of 4.1% among films, against a bar of 3.5% and 19% for predicting no change", "least_change_taken_as_resolved": "7%"}, "dielectric constant κ": {"bar": "missed, with an error in a change of 37% (45% among films), against a bar of 15% and 90% for predicting no change", "least_change_taken_as_resolved": "57%"}, "Tauc gap": {"bar": "missed, with an error in a change of 23%, against a bar of 9% and 39% for predicting no change", "least_change_taken_as_resolved": "26%"}, "mean bond length": {"bar": "missed, with an error in a change of 2.7% among films, against a bar of 2% and 22% for predicting no change", "least_change_taken_as_resolved": "4%"}, "mean coordination number": {"bar": "missed, with an error in a change of 13% (15% among films), against a bar of 10% and 69% for predicting no change", "least_change_taken_as_resolved": "17%"}}}, "atoms_in_the_cell": {"Al": 10, "O": 63, "Si": 22, "Zn": 4}, "density_g_per_cm3": 2.611, "youngs_modulus_gpa": 78.218, "mean_coordination": 4.028, "mean_bond_length_angstrom": 1.696, "formation_energy_ev_per_atom": -2.882, "static_dielectric_constant": 4.958, "refractive_index": 1.535, "tauc_gap_ev": 5.409, "bulk_modulus_gpa": 57.907, "shear_modulus_gpa": 30.677, "electronic_dielectric_constant": 2.326, "hse06_gap_between_levels_at_gamma_ev": 5.504, "failures": [], "structure_from_the_learned_potential": {"cubic_cell_side_angstrom": 11.12, "positions_angstrom": {"Al": [[4.29, 7.092, 8.422], [9.814, 8.993, 3.937], [6.39, 10.037, 6.174], [0.019, 2.482, 8.711], [4.343, 9.96, 1.632], [1.761, 1.355, 4.365], [7.243, 7.934, 2.483], [2.072, 9.312, 4.019], [8.292, 2.52, 1.676], [1.15, 2.949, 0.072]], "O": [[4.335, 0.509, 1.434], [5.985, 9.223, 1.562], [4.735, 9.675, 5.738], [9.026, 9.033, 7.994], [1.794, 5.228, 5.772], [7.248, 1.159, 9.566], [2.744, 2.444, 0.415], [5.831, 7.193, 3.245], [0.414, 9.556, 8.423], [3.589, 9.092, 0.127], [8.637, 7.909, 3.423], [4.07, 5.892, 4.505], [3.082, 6.651, 9.791], [7.722, 7.652, 0.831], [5.74, 6.114, 8.53], [4.497, 1.052, 6.392], [9.783, 5.144, 2.859], [3.461, 6.77, 6.969], [6.144, 4.628, 3.247], [6.977, 9.589, 10.192], [6.552, 6.009, 5.498], [4.349, 2.943, 2.473], [9.039, 6.846, 6.361], [2.312, 10.706, 9.741], [8.721, 3.935, 0.821], [2.64, 10.464, 7.297], [6.486, 10.566, 7.79], [6.815, 2.324, 7.246], [11.046, 1.785, 10.51], [7.549, 8.863, 5.82], [5.681, 2.769, 4.868], [0.409, 9.515, 3.319], [0.274, 3.871, 1.233], [3.37, 9.227, 2.855], [2.267, 7.69, 4.708], [0.729, 1.05, 8.044], [11.078, 0.063, 1.317], [1.098, 3.713, 9.593], [0.119, 0.921, 4.042], [8.8, 1.13, 0.822], [6.852, 0.487, 5.309], [5.374, 7.406, 10.838], [9.115, 2.611, 3.325], [10.029, 8.191, 10.201], [2.537, 10.866, 4.866], [8.721, 4.493, 5.158], [9.786, 10.719, 10.024], [10.687, 5.99, 8.978], [10.201, 6.081, 0.433], [6.929, 3.8, 9.434], [10.191, 9.031, 5.608], [4.207, 8.8, 8.765], [0.041, 3.755, 4.573], [3.249, 6.652, 1.31], [2.293, 1.424, 2.764], [4.904, 11.064, 9.865], [9.241, 2.75, 8.576], [8.175, 6.201, 9.709], [6.817, 2.08, 2.559], [9.281, 10.611, 3.271], [0.178, 3.615, 7.177], [2.066, 2.546, 5.573], [7.898, 4.971, 7.486]], "Si": [[10.847, 11.024, 2.901], [9.714, 3.988, 3.972], [3.737, 9.956, 9.764], [3.761, 7.358, 0.014], [5.682, 5.869, 4.157], [9.695, 6.624, 10.136], [6.438, 10.884, 9.331], [7.065, 5.33, 8.896], [7.608, 2.486, 8.699], [5.719, 3.051, 3.262], [8.962, 8.488, 6.473], [2.854, 6.422, 5.558], [3.653, 10.795, 6.111], [1.457, 10.803, 8.348], [6.549, 8.477, 0.146], [10.097, 9.401, 9.148], [10.129, 0.635, 0.099], [10.044, 4.732, 1.298], [3.424, 1.812, 1.716], [5.956, 1.69, 6.032], [1.068, 3.769, 5.815], [8.025, 5.656, 6.008]], "Zn": [[8.117, 0.934, 3.896], [3.746, 7.324, 2.969], [1.449, 5.555, 9.46], [9.838, 4.651, 7.887]]}}, "structure_relaxed_by_dft": {"cubic_cell_side_angstrom": 11.112, "positions_angstrom": {"Al": [[4.289, 7.089, 8.415], [9.808, 8.991, 3.928], [6.379, 10.022, 6.166], [0.012, 2.484, 8.704], [4.339, 9.948, 1.633], [1.757, 1.352, 4.368], [7.237, 7.941, 2.486], [2.067, 9.305, 4.014], [8.277, 2.52, 1.669], [1.148, 2.948, 0.066]], "O": [[4.334, 0.508, 1.444], [5.985, 9.217, 1.564], [4.726, 9.664, 5.721], [9.018, 9.02, 7.995], [1.787, 5.224, 5.767], [7.255, 1.151, 9.556], [2.739, 2.433, 0.411], [5.824, 7.201, 3.241], [0.418, 9.535, 8.42], [3.597, 9.082, 0.13], [8.635, 7.899, 3.423], [4.063, 5.886, 4.505], [3.083, 6.646, 9.777], [7.724, 7.639, 0.838], [5.74, 6.116, 8.527], [4.494, 1.05, 6.388], [9.782, 5.143, 2.857], [3.464, 6.77, 6.963], [6.137, 4.636, 3.24], [6.98, 9.573, 10.178], [6.548, 6.007, 5.496], [4.334, 2.947, 2.479], [9.047, 6.838, 6.351], [2.308, 10.697, 9.738], [8.711, 3.938, 0.82], [2.637, 10.46, 7.293], [6.472, 10.557, 7.778], [6.821, 2.323, 7.238], [11.036, 1.791, 10.5], [7.538, 8.846, 5.82], [5.681, 2.77, 4.865], [0.405, 9.513, 3.318], [0.277, 3.85, 1.245], [3.361, 9.22, 2.853], [2.253, 7.689, 4.712], [0.716, 1.044, 8.044], [11.074, 0.071, 1.316], [1.088, 3.722, 9.586], [0.114, 0.926, 4.051], [8.792, 1.129, 0.823], [6.843, 0.475, 5.301], [5.376, 7.392, 10.838], [9.106, 2.608, 3.312], [10.02, 8.192, 10.213], [2.528, 10.857, 4.862], [8.711, 4.482, 5.151], [9.783, 10.716, 10.015], [10.697, 6.013, 8.956], [10.224, 6.06, 0.418], [6.93, 3.794, 9.43], [10.179, 9.04, 5.604], [4.2, 8.797, 8.756], [0.042, 3.745, 4.572], [3.233, 6.639, 1.304], [2.287, 1.424, 2.766], [4.903, 11.059, 9.861], [9.241, 2.747, 8.568], [8.181, 6.195, 9.7], [6.804, 2.087, 2.553], [9.269, 10.606, 3.265], [0.177, 3.609, 7.174], [2.073, 2.542, 5.574], [7.898, 4.97, 7.48]], "Si": [[10.838, 11.024, 2.901], [9.707, 3.981, 3.967], [3.735, 9.949, 9.761], [3.762, 7.346, 0.013], [5.676, 5.878, 4.155], [9.7, 6.623, 10.127], [6.437, 10.871, 9.322], [7.064, 5.326, 8.893], [7.61, 2.482, 8.693], [5.71, 3.061, 3.261], [8.956, 8.479, 6.47], [2.846, 6.419, 5.558], [3.648, 10.785, 6.103], [1.452, 10.79, 8.344], [6.553, 8.464, 0.147], [10.09, 9.391, 9.147], [10.122, 0.64, 0.097], [10.044, 4.724, 1.297], [3.42, 1.811, 1.716], [5.956, 1.688, 6.029], [1.069, 3.764, 5.814], [8.022, 5.65, 6.0]], "Zn": [[8.1, 0.936, 3.892], [3.717, 7.307, 2.966], [1.454, 5.565, 9.453], [9.844, 4.671, 7.872]]}}, "run_times": ["melt and quench on the learned potential PET-MAD-S 1.6 (with VASP's single points, to correct its pressure), 6 runs (96 to 104 atoms): 3,369 to 7,773 s each on 4 vCPUs (AMD EPYC, Intel Xeon).", "r²SCAN+rVV10 relaxation in VASP, 6 runs (96 to 104 atoms): 525 to 1,371 s each on 16 vCPUs (AMD EPYC, Intel Xeon).", "r²SCAN response to a field in VASP, 4 runs (96 to 104 atoms): 1,033 to 1,307 s each on 16 vCPUs (AMD EPYC).", "r²SCAN response to a field in VASP (again, by damped steps, as the Born charges had missed their sum rule), 3 runs (96 to 104 atoms): 1,748 to 2,086 s each on 16 vCPUs (AMD EPYC).", "r²SCAN+rVV10 force constants in VASP, 4 runs (96 to 104 atoms): 772 to 1,143 s each on 16 vCPUs (AMD EPYC).", "r²SCAN+rVV10 elastic constants in VASP, 6 runs (96 to 104 atoms): 1,312 to 1,865 s each on 16 vCPUs (AMD EPYC, Intel Xeon).", "HSE06 levels in VASP, 4 runs (96 to 104 atoms): 100 to 206 s each on 16 vCPUs (AMD EPYC, Intel Xeon).", "r²SCAN optical spectrum in VASP, 4 runs (96 to 104 atoms): 429 to 729 s each on 16 vCPUs (AMD EPYC)."]}